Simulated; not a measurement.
{"title": "NH₃(g) + CH₃* → NH₂* + CH₄(g), at a surface Ga atom on otherwise H-covered GaN(0001)", "sort": "exchange with a surface group", "process": "epitaxy on GaN from the vapour, or its doping, pretreatment or contamination", "equation": "NH₃(g) + CH₃* → NH₂* + CH₄(g)", "surface": "H-covered GaN(0001): the face that ends in Ga. Three top atoms in four bear H, except at the reacting site. The site is two neighbouring top atoms (Ga and Ga), of which the first bears CH₃ and the second H. The step takes place at the first of those two atoms. In the equation, * marks a group on the surface.", "molecules": ["ammonia"], "series": [{"series": "exchange with a surface group, as the reaction changes (crystal: GaN; face: (0001); cover of the other sites: H; other atom's group: H; at a surface Ga atom, with one top atom in four uncovered)", "what_changes": "the reaction", "here": "NH₃(g) + CH₃* → NH₂* + CH₄(g)"}, {"series": "exchange with a surface group, as the crystal changes (reaction: NH₃(g) + CH₃* → NH₂* + CH₄(g); face: (0001); cover of the other sites: H; other atom's group: H)", "what_changes": "the crystal", "here": "GaN, at a surface Ga atom, with one top atom in four uncovered"}, {"series": "exchange with a surface group, as the site's atoms change (reaction: NH₃(g) + CH₃* → NH₂* + CH₄(g); crystal: GaN; face: (0001); cover of the other sites: H; other atom's group: H)", "what_changes": "the site's atoms", "here": "at a surface Ga atom, with one top atom in four uncovered"}, {"series": "exchange with a surface group, as the strain changes (reaction: NH₃(g) + CH₃* → NH₂* + CH₄(g); crystal: GaN; face: (0001); cover of the other sites: H; other atom's group: H; at a surface Ga atom, with one top atom in four uncovered)", "what_changes": "the strain", "here": "none"}, {"series": "exchange with a surface group, as a guest atom changes (reaction: NH₃(g) + CH₃* → NH₂* + CH₄(g); crystal: GaN; face: (0001); cover of the other sites: H; other atom's group: H; at a surface Ga atom, with one top atom in four uncovered)", "what_changes": "a guest atom", "here": "none"}], "method": {"slab": "The slab has 8 atomic layers, and was built at the bulk's r²SCAN+rVV10 lattice constants. Its lowest two layers are held, as is the underside's ending of H on three dangling bonds in four and BF₃ on the fourth. The top's reconstruction and cover were chosen, and weren't tested against others. For this record DFT relaxed all but the 45 held atoms of the slab's 129 (Ga₄₈B₃CH₂₀N₄₈F₉), in a periodic cell of 11.01 by 11.01 Å at 120° (1.05 nm²) that is 27.5 Å high.", "dft": "Plane-wave PAW DFT in our DFT code, with a cutoff of 570 eV (around which the plane waves fade out), a 2×2 mesh of k-points shifted from Γ by 0.5 and 0.5 of a step, Gaussian smearing of 0.02 eV and a dipole correction. Each gas is one molecule in a box, at the same cutoff. Structures were converged on r²SCAN+rVV10's own forces, to 0.03 eV/Å unless a doubt says otherwise, by our optimiser, in which a learned potential only chooses the next point. Each energy is then a single point with a search for lower electronic states, magnetic ones included. The values in HSE06-D3(BJ), rev-vdW-DF2, RPBE and ωB97M-V are such single points on r²SCAN+rVV10's structures, and not those methods' own minima or saddles. RPBE has no dispersion term, so can put a state that dispersion binds, as it does a large adsorbed molecule, far too high.", "search": "Paths were searched with the potential PET-MAD (PET-MAD-S 1.6, learned from r²SCAN without spin), with D3(BJ) added. From 1 choice of reacting atoms it relaxed 95 poses with the bonds half made, tried to climb from 1 of them to saddles, and drove the bonds from 10 other starts, and found 11 paths, repeats included. One of the lowest paths was then tried in DFT. Each saddle has a negative curvature in DFT, and was followed down on both sides. A lower path, or another reaction altogether, may exist. Any barrier between the gas and the path's start wasn't searched for in DFT.", "zero_point_terms": "They are harmonic, from the vibrations of 12 atoms at and around the reacting bonds, with all the others held. Each is for r²SCAN+rVV10's own states, and needn't suit a method whose value is between others.", "warnings": "The optimiser's points go through the program's interface for dynamics, which can warn of a trajectory's energy whenever the search jumps to an unrelated structure. A real change of electronic state at a given structure shows against its single point, and is then listed as a doubt."}, "known_errors": ["This sort of step hasn't been checked against measurements. Where 17 of our saddles' energies from the gas were set against experiments, mostly for small molecules on silicon and metals, r²SCAN+rVV10 was off by 0.38 eV on average (70% of their mean size), and too low in 16. On the same structures the error was 0.30 eV (55%) in rev-vdW-DF2, 0.28 eV (51%) in RPBE.", "In 94 random steps of this kind, a second search with two to four times the tries found a path more than 0.1 eV lower, or one with no barrier, in 6, where barriers averaged 1.0 eV. Six slower ones hadn't ended, and neither search can find a mechanism that wasn't among its routes.", "On our structures, mostly of non-metals, VASP's single points repeated 133 of r²SCAN+rVV10's barriers to 0.008 eV on average (1% of their mean size), and 159 reaction energies to 0.012 eV (1%). A finer k-mesh moved such values by under 0.01 eV on average (under 1%), and by 0.17 eV at most.", "Energies are electronic ones, extrapolated to no smearing, with no zero-point, thermal or entropy terms and no spin–orbit coupling. They hold for this slab and coverage, and the slab's size wasn't varied for this case."], "doubts": ["Some of these results are doubtful; see the notes after them."], "reacting_bonds": {"site_and_mechanism": "the molecule's H atom bonds to the surface group's C atom, and the rest of the molecule stays on the surface", "bonds_to_form": ["H131–C126"], "bonds_to_break": ["N130–H131", "Ga6–C126"], "pairs_that_the_search_drew_together": ["N130–Ga6"]}, "outcome": "One saddle was found on the path.", "values": [{"quantity": "barrier", "definition": "The energy of the saddle less that of the path's start.", "eV": {"r²SCAN+rVV10": 1.5, "HSE06-D3(BJ)": 1.57, "rev-vdW-DF2": 1.45, "RPBE": 1.49, "ωB97M-V": 1.68}, "agreement": "The slab's 4 methods with dispersion span 0.23 eV, or 15% of r²SCAN+rVV10's value.", "zero_point_term_to_add_eV": {"r²SCAN+rVV10": -0.17}}, {"quantity": "saddle's energy from the gas", "definition": "The energy of the saddle less that of the reactants apart. It's negative where the saddle lies below the gas's level.", "eV": {"r²SCAN+rVV10": -0.47, "HSE06-D3(BJ)": -0.38, "rev-vdW-DF2": -0.28, "RPBE": 0.36, "ωB97M-V": -0.29}, "agreement": "The slab's 4 methods with dispersion agree on the sign, and span 0.19 eV, or 40% of r²SCAN+rVV10's value. RPBE, without dispersion, has the opposite sign to r²SCAN+rVV10.", "zero_point_term_to_add_eV": {"r²SCAN+rVV10": -0.02}}, {"quantity": "reverse barrier", "definition": "The energy of the saddle less that of the path's end.", "eV": {"r²SCAN+rVV10": 0.22, "HSE06-D3(BJ)": 0.24, "rev-vdW-DF2": 0.25, "RPBE": 0.39, "ωB97M-V": 0.38}, "agreement": "The slab's 4 methods with dispersion span 0.16 eV, or 73% of r²SCAN+rVV10's value.", "zero_point_term_to_add_eV": {"r²SCAN+rVV10": -0.06}}, {"quantity": "adsorption energy", "definition": "The energy of the path's start less that of the reactants apart. It's negative where the gas binds, before it reacts. Only places near the reacting sites were searched.", "eV": {"r²SCAN+rVV10": -1.97, "HSE06-D3(BJ)": -1.95, "rev-vdW-DF2": -1.73, "RPBE": -1.13, "ωB97M-V": -1.98}, "agreement": "The slab's 4 methods with dispersion agree on the sign, and span 0.25 eV, or 13% of r²SCAN+rVV10's value. RPBE, without dispersion, has the same sign as r²SCAN+rVV10.", "zero_point_term_to_add_eV": {"r²SCAN+rVV10": 0.15}}, {"quantity": "reaction energy", "definition": "The energy of the products apart less that of the reactants apart. It's negative where the step releases energy. The surface after was relaxed from this path's end, and may not be in its lowest form.", "eV": {"r²SCAN+rVV10": -0.75, "HSE06-D3(BJ)": -0.67, "rev-vdW-DF2": -0.7, "RPBE": -0.61, "ωB97M-V": -0.68}, "agreement": "The slab's 4 methods with dispersion agree on the sign, and span 0.08 eV, or 11% of r²SCAN+rVV10's value. RPBE, without dispersion, has the same sign as r²SCAN+rVV10.", "zero_point_term_to_add_eV": {"r²SCAN+rVV10": 0.05}}, {"quantity": "reaction energy before anything leaves", "definition": "The energy of the path's end less that of the reactants apart.", "eV": {"r²SCAN+rVV10": -0.69, "HSE06-D3(BJ)": -0.62, "rev-vdW-DF2": -0.53, "RPBE": -0.03, "ωB97M-V": -0.67}, "agreement": "The slab's 4 methods with dispersion agree on the sign, and span 0.16 eV, or 23% of r²SCAN+rVV10's value.", "zero_point_term_to_add_eV": {"r²SCAN+rVV10": 0.04}}, {"quantity": "desorption energy of what leaves", "definition": "The energy of the products apart less that of the path's end. It includes the surface's relaxation afterwards, and no barrier to it was searched for.", "eV": {"r²SCAN+rVV10": -0.06, "HSE06-D3(BJ)": -0.05, "rev-vdW-DF2": -0.17, "RPBE": -0.58, "ωB97M-V": -0.02}, "agreement": "The slab's 4 methods with dispersion agree on the sign, and span 0.15 eV. RPBE, without dispersion, has the same sign as r²SCAN+rVV10.", "zero_point_term_to_add_eV": {"r²SCAN+rVV10": 0.01}}], "rate_constants": {"about": "log₁₀ of rates in s⁻¹ over one saddle at one site, by harmonic transition-state theory. Each takes its method's energies, and r²SCAN+rVV10's quantum vibrations of the atoms that the zero-point terms cover, with those under 50 cm⁻¹ raised to that. The spread is that of the methods with dispersion. It isn't the whole error, since tunnelling, other paths, anharmonic motion and the other atoms' entropy are left out. None is given where a barrier is too low for the theory, or from a molecule that the method binds by under 3kT. They haven't been checked against measurements, and aren't rates of growth or etching.", "tables": [{"of": "From the gas over the saddle. It's for a free site and an ideal gas at 1 Torr, and holds while adsorbed molecules mostly desorb again. None is given where they would mostly fill the site.", "rates": [{"celsius": 700, "log10_per_second": {"r²SCAN+rVV10": 4.2, "HSE06-D3(BJ)": 3.8, "rev-vdW-DF2": 3.2, "RPBE": -0.1, "ωB97M-V": 3.3}, "spread_in_decades": 1.0}, {"celsius": 900, "log10_per_second": {"r²SCAN+rVV10": 3.9, "HSE06-D3(BJ)": 3.5, "rev-vdW-DF2": 3.1, "RPBE": 0.3, "ωB97M-V": 3.1}, "spread_in_decades": 0.8}, {"celsius": 1100, "log10_per_second": {"r²SCAN+rVV10": 3.7, "HSE06-D3(BJ)": 3.3, "rev-vdW-DF2": 3.0, "RPBE": 0.6, "ωB97M-V": 3.0}, "spread_in_decades": 0.7}]}, {"of": "From the path's start over the saddle. The molecule can desorb instead, so this doesn't rank gases by how readily they react.", "rates": [{"celsius": 700, "log10_per_second": {"r²SCAN+rVV10": 5.9, "HSE06-D3(BJ)": 5.6, "rev-vdW-DF2": 6.2, "RPBE": 6.0, "ωB97M-V": 5.0}, "spread_in_decades": 1.2}, {"celsius": 900, "log10_per_second": {"r²SCAN+rVV10": 7.2, "HSE06-D3(BJ)": 6.8, "rev-vdW-DF2": 7.4, "RPBE": 7.2, "ωB97M-V": 6.4}, "spread_in_decades": 1.0}, {"celsius": 1100, "log10_per_second": {"r²SCAN+rVV10": 8.0, "HSE06-D3(BJ)": 7.8, "rev-vdW-DF2": 8.2, "RPBE": 8.1, "ωB97M-V": 7.4}, "spread_in_decades": 0.8}]}]}, "states": {"about": "All of these are r²SCAN+rVV10's, unless a key names another method. An atom's number is its place in the cell, and a bonded neighbour is any atom within about 1.3 times the sum of the covalent radii, which at a saddle can be a mere contact. Energies count from the surface before the step, with any arriving gas far away. An imaginary wavenumber is from DFT's curvature along a direction that the optimiser's model gave, so its size is a lower limit. Stiff vibrations are the harmonic ones above 1300 cm⁻¹, of the atoms around the reacting bonds alone. A slab's gap and edges are those of the whole thin slab at its k-points, surface states and underside included, so they aren't the material's own. Those points omit Γ, so they can overstate even the slab's gap, and serve only to compare states. Where a molecule has no bound empty level, its LUMO is a state of its box. The dipole is the whole cell's, and is positive where its positive end is on top.", "in_order": [{"state": "the surface before the step", "is": "a minimum", "lengths_Å": {"Ga6–C126": 1.96}, "stiff_vibrations_per_cm": [1442, 1449, 3036, 3105, 3134], "bonded_neighbours_Å": {"Ga6": "C126 1.96, N17 1.97, N20 2.00, N16 2.00", "C126": "H129 1.09, H128 1.09, H127 1.09, Ga6 1.96"}, "bader_charges_e": {"Ga6": 1.54, "C126": -0.42}, "gap_eV": {"r²SCAN+rVV10": 3.23, "HSE06-D3(BJ)": 4.13}, "band_edges_from_the_vacuum_eV": {"r²SCAN+rVV10": {"highest_filled": -7.01, "lowest_empty": -3.78}, "HSE06-D3(BJ)": {"highest_filled": -7.55, "lowest_empty": -3.42}}, "dipole_e_Å": 0.71}, {"state": "the arriving gas", "is": "a molecule of NH₃", "lengths_Å": {"N130–H131": 1.01}, "stiff_vibrations_per_cm": [1670, 1670, 3475, 3593, 3595], "bonded_neighbours_Å": {"N130": "H133 1.01, H131 1.01, H132 1.01", "H131": "N130 1.01"}, "bader_charges_e": {"N130": -1.05, "H131": 0.35}, "homo_lumo_gap_eV": {"r²SCAN+rVV10": 6.24, "HSE06-D3(BJ)": 6.76}}, {"state": "the path's start", "is": "a minimum", "energy_eV": -1.97, "lengths_Å": {"H131–C126": 2.45, "N130–H131": 1.02, "Ga6–C126": 1.98, "N130–Ga6": 3.72}, "bonded_neighbours_Å": {"Ga6": "N17 1.97, N16 1.98, N20 1.99, C126 1.98", "C126": "H129 1.09, H128 1.09, H127 1.09, Ga6 1.98", "N130": "H131 1.02, H132 1.02, H133 1.02, Ga1 2.04", "H131": "N130 1.02"}, "bader_charges_e": {"Ga6": 1.55, "C126": -0.43, "N130": -1.18, "H131": 0.44, "sum over the atoms from the gas": 0.13}, "gap_eV": {"r²SCAN+rVV10": 3.29, "HSE06-D3(BJ)": 4.19}, "dipole_e_Å": 1.16, "other_bonds_since_the_reactants": "Ga1–N130 formed"}, {"state": "the saddle", "is": "a saddle", "energy_eV": -0.47, "lengths_Å": {"H131–C126": 1.26, "N130–H131": 1.55, "Ga6–C126": 2.24, "N130–Ga6": 3.3}, "angles_deg": {"N130–H131–C126": 160, "Ga6–C126–H131": 71}, "imaginary_wavenumber_per_cm": 819, "bonded_neighbours_Å": {"Ga6": "N16 1.91, N17 1.92, N20 1.95, C126 2.24", "C126": "H129 1.09, H128 1.09, H127 1.10, H131 1.26, Ga6 2.24", "N130": "H133 1.02, H132 1.02, Ga1 1.91", "H131": "C126 1.26"}, "bader_charges_e": {"Ga6": 1.64, "C126": -0.43, "N130": -1.26, "H131": 0.33}, "gap_eV": {"r²SCAN+rVV10": 3.27, "HSE06-D3(BJ)": 4.17}, "dipole_e_Å": 1.05, "other_bonds_since_the_reactants": "Ga1–N130 formed"}, {"state": "the path's end", "is": "a minimum", "energy_eV": -0.69, "lengths_Å": {"H131–C126": 1.11, "N130–H131": 2.29, "Ga6–C126": 2.72, "N130–Ga6": 3.63}, "bonded_neighbours_Å": {"Ga6": "N16 1.88, N17 1.89, N20 1.91", "C126": "H129 1.09, H128 1.09, H127 1.09, H131 1.11", "N130": "H133 1.01, H132 1.01, Ga1 1.86", "H131": "C126 1.11"}, "bader_charges_e": {"Ga6": 1.63, "C126": -0.07, "N130": -1.29, "H131": 0.04}, "gap_eV": {"r²SCAN+rVV10": 2.71, "HSE06-D3(BJ)": 3.71}, "dipole_e_Å": 0.92, "other_bonds_since_the_reactants": "Ga1–N130 formed"}, {"state": "the surface after the step", "is": "a minimum", "lengths_Å": {"N130–Ga6": 2.08}, "stiff_vibrations_per_cm": [1543, 3434, 3526], "bonded_neighbours_Å": {"Ga6": "N16 1.92, N17 1.92, N20 1.99, N130 2.08", "N130": "H133 1.02, H132 1.02, Ga6 2.08, Ga1 2.09"}, "bader_charges_e": {"Ga6": 1.66, "N130": -1.3}, "gap_eV": {"r²SCAN+rVV10": 3.23, "HSE06-D3(BJ)": 4.12}, "band_edges_from_the_vacuum_eV": {"r²SCAN+rVV10": {"highest_filled": -6.6, "lowest_empty": -3.37}, "HSE06-D3(BJ)": {"highest_filled": -7.12, "lowest_empty": -3.0}}, "dipole_e_Å": 0.96, "other_bonds_since_the_reactants": "Ga1–N130 formed"}, {"state": "the leaving gas", "is": "a molecule of CH₄", "lengths_Å": {"H131–C126": 1.09}, "bonded_neighbours_Å": {"C126": "H131 1.09, H129 1.09, H127 1.09, H128 1.09", "H131": "C126 1.09"}, "bader_charges_e": {"C126": 0.02, "H131": -0.01}, "homo_lumo_gap_eV": {"r²SCAN+rVV10": 9.73, "HSE06-D3(BJ)": 10.18}}]}, "structures": {"about": "Positions in Å of the reacting groups and the atoms that hold them, with the vacuum along +z. The slab is periodic in its plane, so two bonded atoms may be printed a cell apart. The minima and saddles are r²SCAN+rVV10's.", "the path's start": "Ga1 3.67 0.00 16.29; Ga6 3.65 3.18 16.52; N16 4.59 1.60 15.78; N17 1.83 3.18 15.77; N20 4.60 4.75 15.76; C126 3.66 3.29 18.49; H127 3.62 4.34 18.80; H128 2.78 2.81 18.93; H129 4.58 2.88 18.92; N130 3.65 -0.07 18.33; H131 3.69 0.86 18.74; H132 4.45 -0.61 18.66; H133 2.80 -0.53 18.65", "the saddle": "Ga1 3.66 0.00 16.40; Ga6 3.66 3.13 16.34; N16 4.61 1.59 15.74; N17 1.83 3.17 15.78; N20 4.59 4.74 15.78; C126 3.62 3.19 18.59; H127 3.55 4.22 18.21; H128 2.74 3.10 19.22; H129 4.54 3.17 19.17; N130 3.62 0.43 18.25; H131 3.61 1.99 18.20; H132 4.45 0.14 18.76; H133 2.82 0.07 18.75", "the path's end": "Ga1 3.65 -0.02 16.47; Ga6 3.66 3.15 16.18; N16 4.61 1.58 15.76; N17 1.82 3.18 15.78; N20 4.60 4.76 15.77; C126 3.62 3.48 18.87; H127 3.49 4.39 18.27; H128 2.79 3.43 19.56; H129 4.58 3.55 19.39; N130 3.60 0.22 18.32; H131 3.61 2.51 18.34; H132 4.44 -0.05 18.80; H133 2.83 -0.26 18.77"}, "notes_on_the_results": {"doubts": ["The products apart lie below the path's end, so the surface or the molecule has rearranged, and the desorption energy is no plain binding energy."]}, "run_times": ["relaxations with the learned potential PET-MAD and D3(BJ) (129 atoms): 22 s on 8 vCPUs (Intel Xeon).", "search for the step's paths with the learned potential PET-MAD and D3(BJ) (133 atoms): 706 s on 16 vCPUs (Intel Xeon).", "r²SCAN+rVV10 relaxation in our DFT code, with the learned potential PET-MAD choosing the steps, 3 runs (128 to 133 atoms): 133 to 236 s each on 16 vCPUs (AMD EPYC).", "r²SCAN+rVV10 single point in our DFT code, with a search for lower electronic states, 6 runs (128 to 133 atoms): 176 to 229 s each on 16 vCPUs (AMD EPYC, Intel Xeon).", "r²SCAN+rVV10 relaxation of a molecule in our DFT code, with the learned potential PET-MAD choosing the steps, 2 runs (4 to 5 atoms): 22 to 25 s each on 8 vCPUs (AMD EPYC).", "r²SCAN+rVV10 single point of a molecule in our DFT code, with a search for lower electronic states, 2 runs (4 to 5 atoms): 16 to 30 s each on 8 vCPUs (AMD EPYC).", "r²SCAN+rVV10 search for saddles and their ends in our DFT code, with the learned potential PET-MAD choosing the steps (133 atoms): 570 s on 16 vCPUs (AMD EPYC).", "rev-vdW-DF2 single point of a molecule in our DFT code, with a search for lower electronic states, 2 runs (4 to 5 atoms): 11 to 23 s each on 8 vCPUs (AMD EPYC).", "RPBE single point of a molecule in our DFT code, with a search for lower electronic states, 2 runs (4 to 5 atoms): 7 to 14 s each on 8 vCPUs (AMD EPYC).", "HSE06-D3(BJ) single point of a molecule in our DFT code, with a search for lower electronic states, 2 runs (4 to 5 atoms): 12 to 24 s each on 8 vCPUs (AMD EPYC).", "ωB97M-V single point of a molecule in our DFT code, with a search for lower electronic states, 2 runs (4 to 5 atoms): 30 to 71 s each on 8 vCPUs (AMD EPYC).", "rev-vdW-DF2 single point in our DFT code, with a search for lower electronic states (129 atoms): 123 s on 16 vCPUs (AMD EPYC).", "RPBE single point in our DFT code, with a search for lower electronic states (129 atoms): 139 s on 16 vCPUs (AMD EPYC).", "HSE06-D3(BJ) single point in our DFT code, with a search for lower electronic states (129 atoms): 26 s on one H200.", "ωB97M-V single point in our DFT code, with a search for lower electronic states (129 atoms): 73 s on one H200.", "rev-vdW-DF2 single points on 4 structures in our DFT code, with a search for lower electronic states (133 atoms): 511 s on 16 vCPUs (AMD EPYC).", "RPBE single points on 4 structures in our DFT code, with a search for lower electronic states (133 atoms): 528 s on 16 vCPUs (AMD EPYC).", "HSE06-D3(BJ) single points on 4 structures in our DFT code, with a search for lower electronic states (133 atoms): 111 s on one H200.", "ωB97M-V single points on 4 structures in our DFT code, with a search for lower electronic states (133 atoms): 249 s on one H200.", "r²SCAN+rVV10 force constants by finite differences in our DFT code, 5 runs (128 to 133 atoms): 963 to 1,739 s each on 16 vCPUs (AMD EPYC).", "r²SCAN+rVV10 force constants by finite differences in our DFT code, 2 runs (4 to 5 atoms): 49 to 127 s each on 8 vCPUs (AMD EPYC)."]}